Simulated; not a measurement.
{"formula": "C11H17NO9Zn", "space_group": "P1", "property": "refractive index and optical absorption", "method": {"name": "r²SCAN+rVV10 by independent particles, moved to HSE06's gap, without excitons, local fields, phonons or spin–orbit coupling", "program": "dft", "known_error": "In our tests on 54 crystals with direct gaps over 1.2 eV, it missed the refractive index measured below the gap by 3% on average, while Abbe numbers were about a quarter too high, and absorption near the edge was often only half the measured."}, "notes": ["Local fields would lower the index and the absorption most for light polarised perpendicular to its chains.", "Coordinates of k are in the reciprocal axes of the conventional cell.", "The remaining notes are on the crystal's structure and ground state.", "The gap in r²SCAN+rVV10 is typically 20 to 30% too narrow, by our tests."], "structure": {"cell": {"a": 8.612, "b": 9, "c": 9.802, "alpha": 85.94, "beta": 80.64, "gamma": 72.07}, "sites": [["N", "1a", -0.0016, 0.002, 0.0016], ["N", "1a", 0.1811, 0.2469, 0.1106], ["H", "1a", 0.0361, 0.5464, 0.0538], ["H", "1a", 0.0532, 0.9018, 0.2537], ["H", "1a", 0.1297, 0.4006, 0.2709], ["H", "1a", 0.1525, 0.2405, 0.0143], ["H", "1a", 0.1885, 0.6261, 0.7703], ["H", "1a", 0.1673, 0.9136, 0.7009], ["H", "1a", 0.2254, 0.1403, 0.5948], ["H", "1a", 0.2111, 0.734, 0.4205], ["H", "1a", 0.2577, 0.2456, 0.4698], ["H", "1a", 0.3059, 0.5334, 0.6407], ["H", "1a", 0.308, 0.896, 0.5748], ["H", "1a", 0.3489, 0.5982, 0.9262], ["H", "1a", 0.3625, 0.1748, 0.8725], ["H", "1a", 0.5003, 0.6843, 0.4993], ["H", "1a", 0.5005, 0.4248, 0.0998], ["H", "1a", 0.5065, 0.8536, 0.208], ["H", "1a", 0.5187, 0.0638, 0.3258], ["H", "1a", 0.5614, 0.9944, 0.7094], ["H", "1a", 0.5614, 0.3481, 0.592], ["H", "1a", 0.5986, 0.7677, 0.5735], ["H", "1a", 0.603, 0.9204, 0.4124], ["H", "1a", 0.6407, 0.2532, 0.9273], ["H", "1a", 0.677, 0.1173, 0.0681], ["H", "1a", 0.7212, 0.2547, 0.6576], ["H", "1a", 0.7109, 0.6713, 0.0398], ["H", "1a", 0.7542, 0.2782, 0.0559], ["H", "1a", 0.8614, 0.019, 0.8428], ["H", "1a", 0.8672, 0.8997, 0.5626], ["H", "1a", 0.8784, 0.58, 0.1993], ["H", "1a", 0.883, 0.4523, 0.0668], ["H", "1a", 0.9195, 0.6233, 0.5392], ["H", "1a", 0.951, 0.4618, 0.4672], ["H", "1a", 1.0084, 0.9818, 0.5355], ["H", "1a", 0.9876, 0.046, 0.0971], ["Zn", "1a", 0.064, 0.4217, 0.6876], ["Zn", "1a", 0.73, 0.1603, 0.424], ["C", "1a", 0.0632, 0.357, 0.2052], ["C", "1a", 0.1012, 0.8607, 0.9677], ["C", "1a", 0.1532, 0.8002, 0.2163], ["C", "1a", 0.1918, 0.7634, 0.076], ["C", "1a", 0.2425, 0.7047, 0.3123], ["C", "1a", 0.3066, 0.137, 0.1564], ["C", "1a", 0.3183, 0.6277, 0.0345], ["C", "1a", 0.3687, 0.5692, 0.2705], ["C", "1a", 0.4041, 0.531, 0.131], ["C", "1a", 0.4204, 0.026, 0.0526], ["C", "1a", 0.4347, 0.0636, 0.9112], ["C", "1a", 0.4666, 0.4626, 0.3717], ["C", "1a", 0.5202, 0.8838, 0.0988], ["C", "1a", 0.5484, 0.9612, 0.8179], ["C", "1a", 0.6339, 0.7819, 0.0053], ["C", "1a", 0.6501, 0.8201, 0.8644], ["C", "1a", 0.7292, 0.193, 0.9958], ["C", "1a", 0.7779, 0.7133, 0.7639], ["C", "1a", 0.8883, 0.0968, 0.9101], ["C", "1a", 0.9465, 0.2819, 0.2974], ["C", "1a", 0.9574, 0.2122, 0.8184], ["C", "1a", 0.9583, 0.4926, 0.1263], ["O", "1a", 0.0729, 0.2554, 0.8511], ["O", "1a", 0.1198, 0.8101, 0.8483], ["O", "1a", 0.1943, 0.9589, 0.6092], ["O", "1a", 0.2325, 0.5239, 0.7262], ["O", "1a", 0.2461, 0.2414, 0.57], ["O", "1a", 0.3278, 0.1296, 0.28], ["O", "1a", 0.4553, 0.5111, 0.493], ["O", "1a", 0.5112, 0.787, 0.5157], ["O", "1a", 0.5562, 0.3309, 0.3292], ["O", "1a", 0.6244, 0.0105, 0.3603], ["O", "1a", 0.6281, 0.2427, 0.6169], ["O", "1a", 0.7814, 0.7559, 0.6363], ["O", "1a", 0.8732, 0.5906, 0.8078], ["O", "1a", 0.8748, 0.3427, 0.411], ["O", "1a", 0.8907, 0.2707, 0.7143], ["O", "1a", 0.9077, 0.9768, 0.5041], ["O", "1a", 0.9146, 0.1665, 0.2549], ["O", "1a", 1.0076, 0.5273, 0.506]], "relaxed_in": "r²SCAN+rVV10", "starting_structure": "a measured one from the Crystallography Open Database"}, "values": {"refractive_index_at_long_wavelengths": 1.65, "electronic_permittivity": 2.74, "refractive_index_at_589_nm": 1.69, "refractive_index_at_589_nm_by_polarisation": {"at 30° from a": 1.52, "nearly perpendicular to the ab plane": 1.75, "at 48° from b": 1.78}, "birefringence_at_long_wavelengths": 0.22, "birefringence_at_589_nm": 0.254, "abbe_number": 26, "onset_of_direct_absorption_at_1_per_μm_eV": 4.41, "onset_above_band_gap_eV": 0.03, "onset_of_direct_absorption_at_10_per_μm_eV": 4.57, "direct_absorption_at_589_nm_per_μm": 0, "efficiency_of_an_ideal_solar_cell_0.5_μm_thick_by_direct_absorption_percent": 0.0}, "ground_state": {"method": "r²SCAN+rVV10", "program": "dft", "energy_above_hull_meV_per_atom": 110, "magnetic_order": "none"}, "notes_on_the_results": {"notes": ["Every transition is moved up by 0.97 eV, which makes the least direct gap 4.41 eV, as in HSE06. The band gap in HSE06 is 4.38 eV, and without phonons nothing is absorbed between the two.", "The transition across r²SCAN+rVV10's least direct gap, at the zone-boundary point k = (0.5, 0.5, 0), is weak: its Kane energy 2|p|²/m is 0.12 eV, as a mean over polarisations. The first transition at that point whose mean Kane energy is 1 eV or more lies 0.87 eV higher.", "Some polarisation reaches 1 per μm at 4.41 eV, and at 4.79 eV all of them do, a spread of 0.38 eV. The first polarisation lies at 27° from c and the last at 36° from a, 85° apart.", "Up to 11 eV, the mean ε₂, smoothed by 0.1 eV, has peaks of 2.5 at 5.1 eV, 2.0 at 6.5 eV, 1.7 at 7.8 eV and 1.4 at 9.6 eV.", "The onsets share the error of HSE06's gap. In our tests on crystals other than halides to which it gave 4 to 6 eV, HSE06 missed 14 measured band gaps by 0.4 eV on average, nearly always too narrow, and 28 edges of absorption by as much, either way."]}, "run_times": {"this_property": ["HSE06 single point with band energies (78 atoms, 8 k-points, bands at 4 k-points): 43 s on 32 vCPUs (AMD EPYC).", "r²SCAN+rVV10 single point with independent-particle optics (78 atoms, 32 k-points, 311 bands, k·p interpolation between the k-points): 1.8 min on 16 vCPUs (AMD EPYC).", "r²SCAN+rVV10 single point with independent-particle optics (78 atoms, 32 k-points, 1 k-point for the optics, 107 empty bands): 46 s on 16 vCPUs (AMD EPYC).", "Together these used 64 vCPU-minutes."]}}